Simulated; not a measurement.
{"formula": "Nb3SI3Cl4", "space_group": "P3m1", "property": "spin–orbit splittings at the band edges", "method": {"name": "r²SCAN with spin–orbit coupling", "program": "dft", "known_error": "In our tests on 11 semiconductors with no atom heavier than tellurium, r²SCAN's split-off energies were typically 5% under the measured ones (in Carrier and Wei, arXiv:cond-mat/0403409), while its gaps are usually too narrow, and its spin splittings have had only one test against measurement (Sakano et al., arXiv:1205.3005)."}, "notes": ["The bands, and so the gap, were made self-consistent with spin–orbit coupling, with no atom moved.", "Coordinates of k are in the reciprocal axes of the conventional cell.", "The remaining notes are on the crystal's structure and ground state.", "With spin–orbit coupling a gap in r²SCAN+rVV10 is usually too narrow, so it needn't be nearer the real one than the gap without."], "caution": "The crystal's structure or ground state is in some doubt; see the notes after the results.", "structure": {"cell": {"a": 7.236, "c": 6.348}, "sites": [["Nb", "3d", 0.132, 0.868, 0], ["S", "1a", 0, 0, 0.2707], ["I", "3d", 0.5029, 0.4971, 0.2569], ["Cl", "1b", "1/3", "2/3", 0.8104], ["Cl", "3d", 0.8371, 0.1629, 0.756]], "relaxed_in": "r²SCAN+rVV10", "starting_structure": "a calculated one, made by putting other elements into a structure from the Materials Project or the Crystallography Open Database and relaxing it with the learned potential PET-OMat"}, "values": {"r²SCAN_gap_without_the_coupling_eV": 1.03, "r²SCAN_gap_with_the_coupling_eV": 0.91, "valence_top_at": "near k = (0, 0, 0.17)", "conduction_bottom_at": "near k = (0.42, 0, 0)", "valence_spin_splitting_meV": 23, "valence_spin_splitting_coefficient_α_eV_Å": 0.09, "conduction_spin_splitting_meV": 3, "conduction_spin_splitting_coefficient_α_eV_Å": 0.08}, "ground_state": {"method": "r²SCAN+rVV10", "program": "dft", "energy_above_hull_meV_per_atom": 34, "magnetic_order": "none"}, "notes_on_the_results": {"notes": ["Without the coupling, neither edge is a threefold level that lies clear of the other bands, so no split-off energy is given.", "Spins at the valence edge: the band's two branches lie 23 meV apart. The edge lies 0.165 Å⁻¹ from Γ, where time reversal makes them meet, and 7.0 meV higher than the band there. Near Γ they part by 2αk, with a linear coefficient α of 0.09 eV Å along [0 0 1] and next to nothing across it. The two branches carry next to no spin.", "Spins at the conduction edge: the band's two branches lie 2.8 meV apart. The edge lies 0.084 Å⁻¹ from M, where time reversal makes them meet, and under 1 meV lower than the band there. Near M they part by 2αk, with a linear coefficient α of 0.08 eV Å along [0 1 0], 0.05 roughly along [1 0 3], and next to nothing at right angles to both. The edge was found in a direction in which α is under 0.05 eV Å. The spins mix Rashba's pattern with Dresselhaus's. Their component along any one axis makes up at most 72% of their squared length, with each direction of k weighted by its splitting squared. The points that are equivalent to it, or nearly, have other axes, and over them all the share is 46%. Rashba's pattern makes up 78% of the spins' squared length, with the same weights.", "The remaining notes are on the crystal's structure and ground state.", "At its size, the gap in r²SCAN+rVV10 is typically 20 to 40% too narrow, by our tests, and can be under half the real one."]}, "run_times": {"this_property": ["r²SCAN single point, 2 runs (11 atoms): 14 s (48 k-points) and 20 s (150 k-points) on 4 vCPUs (Intel Xeon).", "r²SCAN single point with band energies, 3 runs (11 atoms, 48 k-points): from 15 s (bands at 18 k-points) to 21 s (bands at 41 k-points) on 4 vCPUs (Intel Xeon), summing to 53 s.", "r²SCAN+SOC single point with band energies (11 atoms, 48 k-points, with a search for the band edges over many further k-points): 43 s on 16 vCPUs (Intel Xeon).", "Together these used 17 vCPU-minutes."]}}